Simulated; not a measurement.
{"formula": "LaCuAu4Ga2", "space_group": "R-3m", "property": "Mössbauer parameters", "of": {"nucleus": "197Au"}, "method": {"name": "r²SCAN", "program": "dft", "known_error": "Those of linear gold(I) were 11 to 38% too small, and those of square-planar gold(III) up to 1.9 mm/s off, most of all where the measured one is near zero."}, "notes": ["Spin–orbit coupling is left out, which can move the gradients at and beside Au. In our tests it moved some heavy elements' by next to nothing, and Bi's in Bi₂Se₃ by over half.", "The line was fitted to shifts from −1.47 to +2.45 mm/s, so one outside that range may be further off."], "structure": {"cell": {"a": 4.425, "c": 26.998}, "sites": [["La", "3a", 0, 0, 0], ["Cu", "3b", 0, 0, 0.5], ["Au", "6c", 0, 0, 0.137], ["Au", "6c", 0, 0, 0.4016], ["Ga", "6c", 0, 0, 0.2404]], "relaxed_in": "r²SCAN", "starting_structure": "a calculated one from the Alexandria database"}, "values": {"sites": {"Au1": {"isomer_shift_mm_per_s": null, "quadrupole_splitting_mm_per_s": 0.54, "Vzz_1e21_V_per_m2": 5.06, "asymmetry": 0, "Vzz_axis": "along c (towards a neighbouring Ga)"}, "Au2": {"isomer_shift_mm_per_s": null, "quadrupole_splitting_mm_per_s": 0.28, "Vzz_1e21_V_per_m2": 2.62, "asymmetry": 0, "Vzz_axis": "along c (towards a neighbouring Cu)"}}}, "ground_state": {"method": "r²SCAN", "program": "dft", "energy_above_hull_meV_per_atom": 70, "magnetic_order": "none"}, "notes_on_the_results": {"notes": ["The parameters are for atoms at rest. Velocities are for the γ ray of 77.3 keV. The splitting has the sign of eQVzz, for the ground level's tabulated quadrupole moment Q of +547 mb (Stone, IAEA, INDC(NDS)-0833, 2021). A site's number counts its element's sites in the structure's order.", "At Au1 the isomer shift comes out as +1.72 mm/s.", "At Au2 the isomer shift comes out as +5.62 mm/s.", "By Löwdin's projections in the DFT code, Au1's d orbitals hold 9.68 electrons, and dxy + dx²−y² − (dxz + dyz)/2 − dz² is +0.01, with z along the axis of Vzz; Au2's d orbitals hold 9.59 electrons, and dxy + dx²−y² − (dxz + dyz)/2 − dz² is −0.04, with z along the axis of Vzz. These counts move charge from anions to cations, so they compare only between sites with like neighbours, and to about 0.03 electron. A positive imbalance makes Vzz more positive, but uneven p orbitals, which aren't counted, often outweigh it.", "The isomer shift is against a source in Pt, from the density at the nucleus by a straight line that is fitted to the measured shifts of 12 sites. It misses those by nearly a fifth of their range, so the shift isn't given as a value."]}, "run_times": {"this_property": ["r²SCAN single point with electric field gradients (8 atoms, 2,700 k-points): 1.7 min on 4 vCPUs (Intel Xeon).", "r²SCAN single point with electric field gradients on a coarser k-mesh as a check (8 atoms, 1,350 k-points): 37 s on 4 vCPUs (Intel Xeon).", "r²SCAN single point (8 atoms, 722 k-points): 42 s on 4 vCPUs (Intel Xeon).", "Together these used 12 vCPU-minutes."]}}